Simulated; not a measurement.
{"material": "amorphous Ho₁O₀.₉₁N₀.₃₉ on Si", "family": "amorphous insulators on silicon, germanium and other cubic channels", "design": {"channel": "Si", "host": "Ho", "guest": null, "share": 0.4, "nitrogen": 0.3}, "what": "band alignment of amorphous Ho₁O₀.₉₁N₀.₃₉ and Si(001), as the mean of 10 stacks", "method": "A stack is periodic, with two abrupt interfaces on Si(001), and has no native oxide, interlayer, hydrogen or fixed charge. The insulator has just enough extra anions to take the electrons of the faces' cut bonds. The insulator was melted and quenched between the faces by the learned potential PET-MAD, with every mass set to 25 u, under restraints that keep the channel whole, its back bonds free of anions, the anions apart and the film unpolarised. Then r²SCAN relaxed it for up to about eight steps at one k-point, with the channel's inner planes held, and lined up the two sides by the potentials at their atoms. The insulator's edges are medians over 6 cells of the glass alone, which PET-MAD quenched and r²SCAN relaxed. They are from PBE0 with 1/ε∞ of exact exchange, in one snapshot of PET-MAD's zero-point and 300 K vibrations. The channel's edges are HSE06's at r²SCAN's lattice, with the valence edge raised as spin–orbit coupling raises r²SCAN's. The code is our DFT code, but for the channel's lattice and spin–orbit shift and the glass's ε∞, which are VASP's. The optical permittivity is from r²SCAN in VASP.", "check_against_measurements": {"summary": "This method failed its check, against internal photoemission from one group on 12 channels and photoemission from seven groups on silicon. Between channels, a change in the insulator's conduction edge over the channel's valence edge was 0.68 eV off (root mean square), where 0.5 was allowed and predicting no change gives 0.70. A change of insulator was 0.69 eV off for electrons, against 0.64, and 0.87 for holes, against 0.92. Without silica, both were about twice as far off as predicting no change. Against internal photoemission, the conduction edges of insulators other than silica lay 0.5 eV too low on silicon, on average, and 0.5 eV too high on germanium. Barriers for holes were 0.7 eV too high on average, and Al₂O₃'s and HfO₂'s on silicon 0.9 to 2.3 eV too high. Nine of the alloy channels weren't compared, SiGe among them. The channel's gap, which the barrier for electrons subtracts, is unchecked, as are the density, the permittivity and the bonds.", "properties": {}}, "known_limit": "Where our DFT code holds a lanthanide's 4f shell in the core, it uses pslibrary's PAW files with an added f projector. That projector was set by agreement with VASP, so a repeat in VASP isn't wholly independent.", "caveats": ["The potential feels no long-range field, and it sets where the ions near the interface end up, and so the interface's dipole. Melting eight pairs again in r²SCAN moved their mean barriers by up to 0.7 eV, and the standard errors leave that out.", "A stack has a gap if r²SCAN gives it over 0.3 eV at its one k-point. The others are averaged in, and the mean is unsound if they are the majority.", "The learned potential treated Ho as Y. DFT has Ho with its 4f shell in the core, so the edges leave out any 4f levels.", "By our own rule, a cell is partly crystallised if its cations' strongest Bragg peak is over half a perfect crystal's. Glassy ones have 0.15 to 0.4 of it, and some lie between.", "The hybrid's gaps of these glasses can miss those of real films by about 2 eV either way. Silica's is 9.9 eV against a measured 8.9 (Afanas'ev and Stesmans, 2000)."], "percent_of_stacks_with_a_gap": 80.0, "channel_gap_ev": 1.117, "values": {"electron_barrier_ev": 0.949, "hole_barrier_ev": 1.363, "insulator_gap_ev": 3.429, "density_g_cm3": 8.458, "optical_permittivity": 4.585}, "standard_errors_of_sampling": {"electron_barrier_ev": 0.136, "hole_barrier_ev": 0.132, "insulator_gap_ev": 0.128, "density_g_cm3": 0.084, "optical_permittivity": 0.059}, "standard_deviation_between_stacks_ev": 0.36, "with_the_glass_edges_from": {"r2scan": {"electron_barrier_ev": 0.449, "hole_barrier_ev": 0.753}, "hse06": {"electron_barrier_ev": 0.739, "hole_barrier_ev": 1.21}, "dielectric_dependent_pbe0_at_rest": {"electron_barrier_ev": 0.993, "hole_barrier_ev": 1.434}}, "partly_crystallised_but_counted_with_the_rest": {"stacks": "0 of 10", "cells_of_the_glass": "1 of 6"}, "definitions": "The barrier for holes is the channel's valence edge less the insulator's, and that for electrons is the insulator's conduction edge less the channel's. By our own rule, the glass's valence edge passes over one filled level for every 20 anions, which in oxides usually puts it 0.2 to 0.7 eV under the highest, and with nitrogen can put it further. Its conduction edge passes over up to as many empty levels that are spread over fewer than ten atoms.", "run_times": ["r²SCAN and HSE06 on the channel's crystal in our DFT code (8 atoms): 26 s on 16 vCPUs (Intel Xeon).", "melt, quench and vibrations of the glass with PET-MAD, 6 runs (99 atoms): 2,277 to 2,701 s each on 4 vCPUs (AMD EPYC).", "r²SCAN relaxation of the glass in our DFT code, 6 runs (99 atoms): 150 to 256 s each on 16 vCPUs (AMD EPYC, Intel Xeon).", "levels of the glass in our DFT code, once with HSE06 and twice with dielectric-dependent PBE0, 6 runs (99 atoms): 302 to 2,046 s each on 16 vCPUs (AMD EPYC, Intel Xeon).", "melt and quench of the insulator on the channel with PET-MAD, 10 runs (215 atoms): 451 to 3,011 s each on 16 vCPUs (AMD EPYC, Intel Xeon).", "r²SCAN relaxation of the stack in our DFT code, 10 runs (215 atoms): 160 to 277 s each on 16 vCPUs (AMD EPYC, Intel Xeon)."]}